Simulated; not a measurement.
{"formula": "Y2Cu4AuGa3", "space_group": "P-4m2", "property": "electric field gradients and quadrupole couplings", "method": {"name": "r²SCAN", "program": "dft", "known_error": "These runs use's own PAW data, which differ from the ground state's."}, "notes": ["The gradients are for atoms at rest. Vzz is the tensor's principal value of largest size. A coupling is the size of eQVzz/h, for the isotope's tabulated quadrupole moment Q (Stone, IAEA, INDC(NDS)-0833, 2021). A site's number counts its element's sites in the structure's order.", "Spin–orbit coupling is left out, which can move the gradients at and beside Au. In our tests it moved some heavy elements' by next to nothing, and Bi's in Bi₂Se₃ by over half."], "structure": {"cell": {"a": 4.076, "c": 10.333}, "sites": [["Y", "2g", 0, 0.5, 0.2424], ["Cu", "1a", 0, 0, 0], ["Cu", "1b", 0.5, 0.5, 0], ["Cu", "2g", 0, 0.5, 0.6465], ["Au", "1c", 0.5, 0.5, 0.5], ["Ga", "1d", 0, 0, 0.5], ["Ga", "2g", 0, 0.5, 0.8743]], "relaxed_in": "r²SCAN", "starting_structure": "a calculated one from the Alexandria database"}, "values": {"sites": {"Y": {"Vzz_1e21_V_per_m2": 2.59, "asymmetry": 0.29}, "Cu1": {"Vzz_1e21_V_per_m2": -0.35, "asymmetry": 0.0, "isotope": "63Cu", "quadrupole_coupling_size_MHz": 1.86, "highest_NQR_line_MHz": 0.928}, "Cu2": {"Vzz_1e21_V_per_m2": -0.11, "asymmetry": 0.0, "isotope": "63Cu", "quadrupole_coupling_size_MHz": 0.609, "highest_NQR_line_MHz": 0.305}, "Cu3": {"Vzz_1e21_V_per_m2": 1.84, "asymmetry": 0.39, "isotope": "63Cu", "quadrupole_coupling_size_MHz": 9.79, "highest_NQR_line_MHz": 5.02}, "Au": {"Vzz_1e21_V_per_m2": -10.5, "asymmetry": 0.0, "Vzz_axis": "along c", "isotope": "197Au", "quadrupole_coupling_size_MHz": 138, "highest_NQR_line_MHz": 69.2}, "Ga1": {"Vzz_1e21_V_per_m2": -4.25, "asymmetry": 0.0, "isotope": "69Ga", "quadrupole_coupling_size_MHz": 17.6, "highest_NQR_line_MHz": 8.78}, "Ga2": {"Vzz_1e21_V_per_m2": 0.6, "asymmetry": 0.46, "isotope": "69Ga", "quadrupole_coupling_size_MHz": 2.48, "highest_NQR_line_MHz": 1.28}}}, "ground_state": {"method": "r²SCAN", "program": "dft", "energy_above_hull_meV_per_atom": 82, "magnetic_order": "none"}, "notes_on_the_results": {"notes": ["By Löwdin's projections in the DFT code, Au's d orbitals hold 9.63 electrons, and dxy + dx²−y² − (dxz + dyz)/2 − dz² is −0.02, with z along the axis of Vzz. These counts move charge from anions to cations, so they compare only between sites with like neighbours, and to about 0.03 electron. A positive imbalance makes Vzz more positive, but uneven p orbitals, which aren't counted, often outweigh it.", "The gradient at Au is less sure than the known error says. Those of linear gold(I) were 11 to 38% too small, and those of square-planar gold(III) up to 1.9 mm/s off, most of all where the measured one is near zero.", "At Y, Cu1, Cu2, Cu3, Ga1 and Ga2, a coarser mesh of k-points may change the gradient by up to a quarter, or by 0.04 × 10²¹ V/m² where it is small."]}, "run_times": {"this_property": ["r²SCAN single point with electric field gradients (10 atoms, 2,250 k-points): 48 s on 4 vCPUs (AMD EPYC).", "r²SCAN single point with electric field gradients on a coarser k-mesh as a check (10 atoms, 1,152 k-points): 59 s on 4 vCPUs (Intel Xeon).", "r²SCAN single point (10 atoms, 486 k-points): 61 s on 4 vCPUs (AMD EPYC).", "Together these used 11 vCPU-minutes."]}}